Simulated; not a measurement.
{"formula": "SnB2O3F2", "space_group": "P31m", "property": "point defect", "of": {"defect": "F on O's site"}, "method": {"name": "r²SCAN+rVV10 supercell at one k-point, searched from several starting structures in PBEsol, corrected for its size, and set against HSE06's band edges", "program": "VASP 6.6.1, with our DFT code for the band edges and the permittivity, and pydefect 0.10.1 for the correction"}, "notes": ["Charges from +1 to −3 were calculated, in a supercell of 96 atoms whose images lie 10.1 Å apart. There, at one mean-value k-point, away from Γ, VASP relaxed 18 defect structures with PBEsol, and then, with r²SCAN+rVV10, the best at each charge that the defect held. A relaxation stops, often at its first step in the second functional, once it is predicted to gain under 4 meV more in the first or 8 meV in the second, and that gain is counted. One that runs out of steps may have up to 50 meV left. The size correction (after Kumagai and Oba) uses a static permittivity of 8.9 to 12.7 by axis.", "The remaining notes are on the crystal's structure and ground state.", "The gap in r²SCAN+rVV10 is typically 20 to 30% too narrow, by our tests."], "caution": "Some of these results are doubtful; see the notes after them.", "values": {"host_band_gap_eV": 5.8, "stable_charges": [1, 0, -1], "further_charges_may_be_stable": true, "transition_levels": [{"charges": "+1/0", "above_valence_band_eV": 4.16, "below_conduction_band_eV": 1.64, "kind": "electron localised at the defect"}, {"charges": "0/-1", "above_valence_band_eV": null, "below_conduction_band_eV": null}], "formation_energy_with_fermi_level_at_valence_band_top_eV": {"+1": -1.69, "0": 2.48, "-1": 7.25}, "formation_energy_with_fermi_level_in_mid_gap_eV": 1.22, "growth_for_these_energies": {"favours_the_defect": "most", "chemical_potentials_from_elements_at_0_K_eV": {"F": -3.8, "O": -3.76}, "in_equilibrium_with": ["elemental Sn", "solid BOF from our own calculations", "solid Sn(BF₄)F from our own calculations"]}, "opposite_growth": {"chemical_potentials_from_elements_at_0_K_eV": {"F": -2.98, "O": -2.1}, "in_equilibrium_with": ["solid B₂O₃ from the Materials Project", "solid SnO₂ from the Materials Project"], "adds_to_formation_energy_eV": 0.84}, "unpaired_electrons": {"+1": 0, "0": 1, "-1": 0}, "capture_of_a_carrier": {"charge_before": 0, "captures": "hole", "zero_phonon_line_eV": 4.16, "relaxation_energy_eV": 1.17, "mean_phonon_energy_meV": 63, "huang_rhys_factor": 18.4, "classical_barrier_to_nonradiative_capture_eV": 1.93, "emission_peak_if_radiative_eV": 3.0, "emission_width_at_300_K_eV": 0.7}}, "structure": {"cell": {"a": 4.497, "c": 4.67}, "sites": [["Sn", "1a", 0, 0, 0], ["B", "2b", "1/3", "2/3", 0.4104], ["O", "3c", 0.3924, 0, 0.3059], ["F", "2b", "1/3", "2/3", 0.7148]], "relaxed_in": "r²SCAN+rVV10", "starting_structure": "a calculated one from the Open Quantum Materials Database"}, "ground_state": {"method": "r²SCAN+rVV10", "program": "our DFT code", "energy_above_hull_meV_per_atom": 0, "magnetic_order": "none"}, "notes_on_the_results": {"notes": ["Aligned by the mean electrostatic potential, HSE06's valence-band top lies 0.50 eV below r²SCAN+rVV10's, and its conduction-band bottom 0.32 eV above r²SCAN+rVV10's, whose gap is 4.99 eV with the supercell's settings. These values leave out spin–orbit coupling, which narrows the ground state's gap by 0.05 eV. Unless it is said below, a deep level stays put while those edges move, so its depth changes by that edge's shift.", "At the level (+1/0) the electron is localised on a single Sn (one with 2 O neighbours). Its energy is taken from the orbital that it fills, in the distorted cell with that orbital empty, since r²SCAN would spread it out, and moves with the conduction-band bottom from r²SCAN to HSE06. The level (0/−1) isn't settled, since if the localised electron comes out too deep, it comes out too near the conduction band. The crossing (+1/−1) doesn't depend on that, and lies 4.47 eV above the valence-band top.", "At a charge of +1, it has 2 B at 1.62 Å, where O had 2 B at 1.47 Å and 1 Sn at 2.27 Å (of which 1 Sn is now 2.66 Å away). At a charge of −1, it has 1 B at 1.45 Å and 1 Sn at 2.39 Å, where O had 2 B at 1.47 Å and 1 Sn at 2.27 Å (of which 1 B is now 2.74 Å away), and lies 0.3 Å off the site, and one B atom has moved 1.0 Å away from the defect's site. At a charge of −3, it has 2 B at 1.57 to 1.75 Å, where O had 2 B at 1.47 Å and 1 Sn at 2.27 Å (of which 1 Sn is now 2.63 Å away), and lies 0.8 Å off the site, and 4 Sn atoms have moved 0.7 to 0.9 Å off their sites. At a charge of 0 the defect has the localised electron. 77% of its orbital is on one Sn. The Sn's 2 bonds to O, of 2.29 Å, lengthen by 0.12 Å. The Sn moves 0.25 Å relative to those neighbours.", "At a charge of 0 the defect can capture a hole from the valence-band top, which frees 4.16 eV. The atoms then move, by 4.2 amu^½ Å in mass-weighted distance, and give 1.17 eV to phonons, so the emission peaks at 3.00 eV. Of that relaxation, 0.43 eV is the correction for the cell's size, mostly for the ions' polarisation beyond it. The motion and its forces are only those within the cell. By the forces that set off that motion, the phonons' mean energy is 63 meV, and so the Huang–Rhys factor is 18. That makes the band 0.64 eV wide at half its height in the cold, and 0.70 eV at 300 K. The two states' parabolas cross 1.9 eV up, which is the classical barrier to capture without light. Any error in HSE06's gap passes into these energies. Stiff modes rule the phonons' mean energy, so the Huang–Rhys factor is a lower bound. The hole is taken from its band's edge, though by this method it first traps itself in this crystal, by 0.83 eV, which would lower the zero-phonon line by as much. In our tests in GaN, this method's emission peaks were 0.15 to 0.9 eV too low.", "At a charge of −3, but for the move of the conduction-band bottom to HSE06's, electrons are bound hardly more deeply than in the perfect crystal, if at all, and may lie on the host. So that charge isn't counted. By this method an electron also traps itself in the perfect crystal, by 0.71 eV, so no more than the rest of its depth binds it to the defect. Whether a charge more negative than −1 is stable isn't known, since that turns on an energy that this method can't give.", "These numbers aren't settled, and are only for information. With the Fermi level at the valence-band top, the formation energy came out at 12.43 eV at a charge of −2 and 17.43 eV at −3. Counted from the valence-band top, the runs put the level (0/−1) at 4.77 eV and the level (−1/−3) at 5.09 eV.", "F₂ and O₂ are taken as no richer than at 1000 K and 1 bar, and all else is at 0 K. With the Fermi level less than 1.69 eV above the valence-band top its energy is below zero, so it would form until it had pushed the Fermi level back.", "Only the nearest neighbours are listed, so longer bonds may be left out. HSE06 often makes so wide a gap too narrow, by a few tenths of an eV or, in the widest, by over 2 eV, so levels may lie further from one edge or both than is given, and one just inside the true gap may be missed. The edges' error also passes into the formation energies of charged states, and of those with a shallow or localised carrier."], "on_the_method": {"known_error": "This sort of defect wasn't checked systematically, but donors' levels deeper than 0.1 eV were 0.4 eV from measured ones on average, and anion vacancies' 0.6 eV; formation energies were 0.5 eV off for Schottky and Frenkel pairs, nearly all in halides, and a like calculation of neutral oxygen vacancies was 0.8 eV off."}}, "run_times": {"this_property": ["Our DFT code, r²SCAN single point (8 atoms, 5×5×5 k-mesh): 3 s on 4 vCPUs (Intel Xeon 6975P-C).", "Our DFT code, r²SCAN single point (8 atoms, 648 k-points): 11 s on 4 vCPUs (Intel Xeon).", "Our DFT code, r²SCAN single point with band energies, 3 runs (8 atoms): from 6 s (5×5×5 k-mesh, bands at 24 k-points) to 11 s (5×5×5 k-mesh, bands at 108 k-points) on 4 vCPUs (Intel Xeon), summing to 24 s.", "Our DFT code, HSE06 single point with band energies (8 atoms, 81 k-points, bands at 3 k-points): 16 s on 16 vCPUs (Intel Xeon).", "Our DFT code, r²SCAN DFPT Γ-point phonons, permittivity and Born charges with their ground state (8 atoms, 5×5×5 k-mesh, further k-points of its own for the field's response): 33 s on 4 vCPUs (Intel Xeon).", "pydefect, finite-size charge corrections, 23 runs: 2 to 5 s each on 4 vCPUs, summing to 55 s.", "Its runs, timed or not, include those on the perfect crystal, and any on an element, but not those behind its hull of competing phases."]}}